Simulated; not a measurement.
{"formula": "CrB6H16", "space_group": "P-1", "property": "lattice thermal conductivity", "of": {"temperature_K": 600}, "method": {"name": "the phonons' Boltzmann equation with three-phonon, four-phonon and isotope scattering but none by spins, and wave-like tunnelling between branches, on forces from r²SCAN+rVV10", "program": "The DFT code, phono3py 4.13 and FourPhonon 1.3, with our own scripts for the force constants", "known_error": "In our tests near 300 K, some in PBEsol, crystals that were too anharmonic for this method or had imaginary modes came out at 0.3 to 4 times the measured value."}, "notes": ["The forces are those of the ferromagnetic state that was calculated, at 0 K. Heat that the spins carry is left out, and so is their scattering of phonons. That scattering would lower the lattice's part, above all where the spins are disordered. In our test at 300 K, MnF₂, MnO and MnTe, and NiO and Fe₂O₃ with a U, came out at 0.7 to 1.4 times their measured conductivities, but Cr₂O₃ at 3.4 times.", "An element's sites are numbered in the order in which the structure lists them.", "Wavevectors q are in the reciprocal axes of the conventional cell.", "The remaining notes are on the crystal's structure and ground state.", "Without a U, the gap in r²SCAN+rVV10 of a compound with moments on an open d shell can be several times too narrow.", "r²SCAN+rVV10 can choose the wrong magnetic order, or give one to a crystal that really has none."], "caution": "Some of these results are doubtful; see the notes after them.", "values": {"conductivity_W_per_m_K": null}, "structure": {"cell": {"a": 4.301, "b": 5.537, "c": 8.679, "alpha": 103.4, "beta": 93.01, "gamma": 111.3}, "sites": [["Cr", "1a", 0, 0, 0], ["B", "2i", 0.1079, 0.8234, 0.6235], ["B", "2i", 0.2733, 0.7943, 0.8112], ["B", "2i", 0.3224, 0.1126, 0.7932], ["H", "2i", 0.078, 0.7007, 0.9036], ["H", "2i", 0.124, 0.6082, 0.6859], ["H", "2i", 0.1923, 0.2513, 0.4047], ["H", "2i", 0.1507, 0.2232, 0.872], ["H", "2i", 0.2003, 0.1072, 0.6565], ["H", "2i", 0.2579, 0.7937, 0.5133], ["H", "2i", 0.3913, 0.7322, 0.1872], ["H", "2i", 0.5324, 0.7627, 0.8387]], "relaxed_in": "r²SCAN+rVV10", "starting_structure": "a measured one from the Crystallography Open Database"}, "ground_state": {"method": "r²SCAN+rVV10", "program": "dft", "energy_above_hull_meV_per_atom": 37, "magnetic_order": "ferromagnetic", "kind_of_order_is_decided_in_this_method": false}, "notes_on_the_results": {"notes": ["The conductivity isn't settled, since the calculation gives its phonons a mean width of 33.4% of their frequencies, counting none as over 100%, which is too wide for the method, whose limit is 8%. That width may be the method's error, since the crystal has stiff bonds, with phonons up to 2633 cm⁻¹, and where such bonds swing, as in a molecular ion, this method can overstate four-phonon scattering. Without four-phonon scattering, whose calculated rates are unsure once they are so high, the mean width would be 4.7%. The fitted force constants give no imaginary phonon.", "Much of the heat would pass by tunnelling between modes, which this method overestimates in a crystal of weakly bound layers, chains or molecules. The solution itself came to 2.66 W/(m K), as a mean over directions. That and the figures below may be far off, and count as no values. In our tests, crystals that were too anharmonic mostly came out at 0.4 to 0.9 times their measured conductivities, but CuI at 4 times. The force constants were fitted to the forces in 142 randomly displaced supercells, with Born charges found by perturbation theory with PBEsol+U, on the crystal as relaxed in that, with a U of 2.8 eV on Cr.", "By direction, the solution came to 3.50 W/(m K) along a, 1.69 along b and 2.62 along c, and its principal values are 1.66, 2.64 and 3.68. The lowest lies 8° from b. The lowest isn't settled, since much of it is tunnelling between modes, which this method overestimates across weakly bound layers or chains. The middle principal value, 2.64, may be too high, since 82% of it is tunnelling between modes, which this method overestimates across weakly bound chains or molecules.", "The heat capacity is 3.11 MJ/(m³ K). In displacements as large as classical thermal motion's, the cubic forces are 26% of the harmonic ones. The strongest bonds set that figure, which says little of a loosely held atom. Over all the modes, most of which carry little heat, the phonons' widths are on average 33.4% of their frequencies, and would be 4.7% without four-phonon scattering. Four-phonon collisions make 34% of the scattering of those that carry the heat.", "Half of the heat is carried by phonons below 38 cm⁻¹, and nine tenths below 88, in a spectrum that reaches 2633 and whose widest gap runs from 1479 to 2152. Half is carried by free paths of over 6.0 nm, in modes that hold 0.41% of the heat capacity. Half is carried by phonons that are faster than 2.4 km/s, and half by those that live longer than 2.6 ps. These medians follow whichever modes still carry the heat, so more scattering can raise them.", "By frequency, in steps of 20 cm⁻¹ from zero, the shares of the heat are 13, 40, 25, 9, 5 and 3%, with 5% above 120. By branch, counted from the lowest at each wavevector, the first 6 carry 36, 26, 25, 7, 1 and 1%, and the other 63 together 3%.", "These are the 8 modes with the largest shares of the heat on this mesh of 315 wavevectors, each with its number of equivalent wavevectors, its frequency, speed and lifetime, and their joint share: branch 1 at q = (0, 1/7, 0), ×2, 10 cm⁻¹, 2.5 km/s, 16 ps, 6.6%; branch 3 at q = (1/9, 0, 0), ×2, 42 cm⁻¹, 4.1 km/s, 3.5 ps, 4.0%; branch 3 at q = (0, 0, 1/5), ×2, 37 cm⁻¹, 4.3 km/s, 3.3 ps, 3.5%; branch 1 at q = (0, 0, 1/5), ×2, 13 cm⁻¹, 2.1 km/s, 12 ps, 3.2%; branch 3 at q = (1/9, −1/7, 0), ×2, 41 cm⁻¹, 3.8 km/s, 2.9 ps, 2.8%; branch 3 at q = (0, 1/7, 0), ×2, 38 cm⁻¹, 3.6 km/s, 3.0 ps, 2.6%; branch 2 at q = (1/9, 0, 0), ×2, 27 cm⁻¹, 3.2 km/s, 3.8 ps, 2.5%; branch 2 at q = (0, 0, 1/5), ×2, 21 cm⁻¹, 2.5 km/s, 5.6 ps, 2.0%. The modes nearest Γ also stand for the longer waves that the mesh misses, so their shares, and those of the lowest frequencies, depend on the mesh. The four-phonon rates are sampled at random, so the lifetime and share of a mode that is scattered mostly that way can be far off.", "It would be 13% higher without four-phonon scattering, the same with one isotope of each element, and the same by relaxation times. Tunnelling between modes gives 85% of it, or 2.3 W/(m K), which is left out of the shares of the heat above. Our own correction for the longest sound waves, which phono3py's mesh samples poorly, gives 3% of the conductivity. In grains of 100 nm, whose walls scatter every phonon, it is 2.62 W/(m K), or 98% as much. That includes 2.3 W/(m K) of tunnelling, which was calculated again with the walls' scattering added to the modes' widths. Of the heat in those grains, tunnelling aside, half is carried below 40 cm⁻¹ and nine tenths below 91, and the lowest three branches carry 86%. Tunnelling isn't calculated again for the mean values without four-phonon scattering and with one isotope of each element, but is held at 2.3 W/(m K).", "By the fitted force constants, the lowest optical mode at Γ is 104 cm⁻¹, with 70% of its kinetic energy on B (43% on B3 and 20% on B2) and 30% on H; and the lowest mode of the waves that double the cell, at q = (0, 1/2, 0), is 31 cm⁻¹, with 49% of its kinetic energy on B (17% on B1 and 16% on B2), 39% on Cr and 12% on H. Under 40 cm⁻¹ the fit can be off by tens of cm⁻¹, and can hide a weak instability. A mode can be low because its atoms are heavy, so these shares needn't show which atom is held most loosely.", "At 600 K its phonons are strongly damped. Heat then also shifts their frequencies, which is left out, and can change the value by a third or more. The widths and the four-phonon share may be too high, and the conductivity too low, since the crystal has stiff bonds, with phonons up to 2633 cm⁻¹, and where such bonds swing, as in a molecular ion, this method can overstate four-phonon scattering. Hydrogen's zero-point motion is large, and its effect on the force constants is left out. In our test, r²SCAN gave LiH 1.5 times its measured conductivity, and NaH 3 times a pressed pellet's.", "In its harmonic spectrum, by frozen waves, a mode at Γ or on the zone's boundary is too soft, beside the calculation's noise, to be sure of its frequency or that it's real.", "The remaining notes are on the crystal's structure and ground state.", "Its volume ends 7% smaller than in the measured structure from which it began. The calculation leaves out thermal and zero-point expansion.", "The magnetic order is undecided, since the lowest states are too close to rank with confidence."]}, "run_times": {"this_property": ["Drawing of randomly displaced supercells: 6 s on 4 vCPUs (Intel Xeon).", "r²SCAN+rVV10 single point, 146 runs (spin-polarised): from 9 s (69 atoms, 2×2×2 k-mesh) to 42 s (115 atoms, 8 k-points) on 16 vCPUs, summing to 45 min.", "PBEsol+U single point, 2 runs (23 atoms, 64 k-points, spin-polarised): 7 to 9 s each on 16 vCPUs (Intel Xeon).", "PBEsol+U single point, 2 runs (23 atoms, 30 k-points, spin-polarised, light settings): 8 s each on 4 vCPUs (Intel Xeon).", "PBEsol+U search for the lowest filling of the orbitals, 2 runs (23 atoms, 18 k-points, spin-polarised, light settings): 6 to 7 s each on 4 vCPUs (Intel Xeon).", "PBEsol+U relaxation, 3 runs (23 atoms, spin-polarised): from 9 s (60 k-points, 2 steps) to 27 s (64 k-points, 15 steps) on 16 vCPUs (Intel Xeon), summing to 60 s.", "PBEsol+U single point with band energies, 3 runs (23 atoms, 216 k-points, spin-polarised): from 13 s (bands at 52 k-points) to 16 s (bands at 15 k-points) on 16 vCPUs (Intel Xeon), summing to 43 s.", "PBEsol+U DFPT permittivity and Born charges with their ground state (23 atoms, 96 k-points, further k-points of its own for the field's response, spin-polarised): 42 s on 16 vCPUs (Intel Xeon).", "phono3py and FourPhonon, phonon Boltzmann transport with three-phonon scattering and randomly sampled four-phonon processes, after a fit of force constants to given forces (23 atoms, 315 three-phonon q-points): 18 min on 16 vCPUs (AMD EPYC).", "Together these used 17 vCPU-hours."]}}